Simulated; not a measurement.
{"formula": "La2Ti2SiO9", "space_group": "C2/m", "property": "band gap", "method": {"name": "HSE06, without phonons or spin–orbit coupling, but for the values that name the coupling", "program": "dft"}, "notes": ["Coordinates of k are in the reciprocal axes of the conventional cell."], "values": {"band_gap_eV": 4.25, "gap_type": "indirect, but nearly direct", "valence_top_at": "zone-boundary point k = (1, 0, 0)", "conduction_bottom_at": "Γ", "least_direct_gap_eV": 4.27, "least_direct_gap_at": "zone-boundary point k = (1, 0, 0)", "band_gap_with_spin_orbit_eV": 4.24}, "structure": {"cell": {"a": 17.025, "b": 5.744, "c": 7.66, "beta": 111.09}, "sites": [["La", "4i", 0.1057, 0, 0.6947], ["La", "4i", 0.2114, 0, 0.3042], ["Ti", "4g", 0, 0.2412, 0], ["Ti", "4i", 0.4187, 0, 0.5523], ["Si", "4i", 0.3382, 0, 0.0208], ["O", "4h", 0, 0.2783, 0.5], ["O", "4i", 0.0242, 0, 0.1779], ["O", "4i", 0.2451, 0, 0.8695], ["O", "4i", 0.3463, 0, 0.2368], ["O", "4i", 0.4726, 0, 0.814], ["O", "8j", 0.1169, 0.2576, 0.0126], ["O", "8j", 0.1605, 0.2604, 0.4819]], "relaxed_in": "r²SCAN", "starting_structure": "a measured one from the Crystallography Open Database"}, "ground_state": {"method": "r²SCAN", "program": "dft", "energy_above_hull_meV_per_atom": 0, "band_gap_eV": 3.1, "magnetic_order": "none"}, "notes_on_the_results": {"notes": ["The gap with spin–orbit coupling is HSE06's, less the 0.01 eV that the coupling takes from the gap in r²SCAN on this structure."], "on_the_method": {"known_error": "In our tests on 35 oxides of early transition metals to which it gave over 4 eV, HSE06's gap was always wider than the measured one, mostly an edge of absorption, by 1.0 eV on average."}}, "run_times": {"this_property": ["HSE06 single point with band energies (28 atoms, 16 k-points, bands at 2 k-points): 25 s on 16 vCPUs (AMD EPYC).", "r²SCAN+SOC single point with band energies (28 atoms, 36 k-points, with a search for the band edges over many further k-points): 28 s on 16 vCPUs (AMD EPYC).", "Together these used 14 vCPU-minutes.", "Of these, the runs added for a study of the band edges with spin–orbit coupling (methods run: r²SCAN+SOC) used 7.5 vCPU-minutes.", "A calculation may also rest on runs that weren't added for it."]}}